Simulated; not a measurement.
{"series": "A molecule breaks one of a surface atom's bonds (the etchant: H₂O; the proton's relay: NH₃; the surface: Ge(100)-(2×1), with one H on each dimer atom; the site: 1; the atom's end groups at first: (OH); the kind of bond: one to the solid; the earlier steps' gas: H₂O)", "what_changes": "the number of earlier steps on that atom, and where an atom has unlike bonds the one that breaks", "about": "These values are gathered from the members' own records, and the series may have further members that aren't given here. A pair of members is compared in the methods that have both. The methods disagree on it if two put it in opposite orders, each by more than any stated margin, and it's otherwise too close to tell if one is within that margin. Signs are counted likewise. A percentage is null where the mean size is within the margin. Agreement between methods doesn't show that they're right.", "quantities": [{"quantity": "the barrier from the lowest earlier minimum on the surface to the saddle, in eV", "methods_and_checks": ["Plane-wave PAW DFT on slabs in VASP 6.6.1, with no zero-point terms. A learned potential proposed the structures, r²SCAN+rVV10 converged them, and any other method is a single point on those. Where 17 saddles from the same search were set against experiments, mostly for small molecules on silicon and metals, r²SCAN+rVV10's energy from the gas was off by 0.38 eV on average (70% of their mean size), and too low in 16. Against seven measured activation energies of eliminations from silanes, halodisilanes and germanes in the gas, r²SCAN+rVV10 with zero-point terms was off by 0.18 eV on average (8%), and missed our mark on the changes between like reactions (0.28 eV off, or about 100% of their mean size). On those molecules ωB97M-V (7%) and CCSD(T) (5%) met our marks. The highest step of one atom's removal didn't predict the measured activation energies of eight whole etches of Si and SiO₂, and missed our mark. Three of those, all by halogens or their atoms, had a stage for which no path to a stable product was found, and the other five were off by 0.8 eV on average (about 80%). These checks, and any counts of repeated searches, are from calculations in our DFT code, another code. The quickest 26 of 28 steps that were searched afresh in both codes had the same sort of outcome, though in one a search found only a part of the path. Their r²SCAN+rVV10 barriers and other energies differed by a mean 0.018 eV (under 2%), and by at most 0.05 eV but for two reaction energies (0.13 and 0.28 eV), whose searches probably found different products. The other 2 weren't compared. RPBE has no dispersion term, so can put a state that dispersion binds, as it does a large adsorbed molecule, far too high. The methods' agreement is therefore also counted without it. A value “on a cluster” is a hybrid's on the slab, corrected to the named method on a cluster that is cut from it, and so isn't independent of that hybrid's."], "members": [{"member": "0, (*Ge)₂(*GeH)Ge(OH), bond to *Ge (a back bond)", "note": "Its own record lists a doubt.", "r²SCAN+rVV10": 1.77, "HSE06-D3(BJ)": 1.97, "rev-vdW-DF2": 1.72, "RPBE": 1.98, "ωB97M-V on a cluster": 1.99}, {"member": "0, (*Ge)₂(*GeH)Ge(OH), bond to *GeH (a dimer bond)", "note": "Only a part of the step has a saddle."}, {"member": "1, (*Ge)₂Ge(OH)₂, bond to *Ge (a back bond)", "note": "Only a later part of the step has a saddle."}, {"member": "2, (*Ge)Ge(OH)₃, bond to *Ge (a back bond)", "note": "Earlier steps left its group in a pit, and the value includes the relief of any strain there.", "r²SCAN+rVV10": 0.99, "HSE06-D3(BJ)": 1.05, "rev-vdW-DF2": 1.02, "RPBE": 1.11, "ωB97M-V on a cluster": 1.08}], "agreement": {"margin": 0.03, "all methods but RPBE and ωB97M-V on a cluster": {"on_each_member's_sign": {"agree": 2, "disagree": 0}, "on_each_pair's_order": {"agree": 1, "disagree": 0}}, "all methods": {"on_each_member's_sign": {"agree": 2, "disagree": 0}, "on_each_pair's_order": {"agree": 1, "disagree": 0}}, "HSE06-D3(BJ) against r²SCAN+rVV10": {"on_each_member's_sign": {"agree": 2, "disagree": 0}, "on_each_pair's_order": {"agree": 1, "disagree": 0}, "mean_difference": 0.13, "mean_absolute_difference_as_percent_of_the_mean_size": 9.4, "mean_absolute_difference_in_changes_between_members_as_percent_of_their_mean_size": 17.9}, "rev-vdW-DF2 against r²SCAN+rVV10": {"on_each_member's_sign": {"agree": 2, "disagree": 0}, "on_each_pair's_order": {"agree": 1, "disagree": 0}, "mean_difference": -0.01, "mean_absolute_difference_as_percent_of_the_mean_size": 2.9, "mean_absolute_difference_in_changes_between_members_as_percent_of_their_mean_size": 10.3}, "RPBE against r²SCAN+rVV10": {"on_each_member's_sign": {"agree": 2, "disagree": 0}, "on_each_pair's_order": {"agree": 1, "disagree": 0}, "mean_difference": 0.165, "mean_absolute_difference_as_percent_of_the_mean_size": 12.0, "mean_absolute_difference_in_changes_between_members_as_percent_of_their_mean_size": 11.5}, "ωB97M-V on a cluster against r²SCAN+rVV10": {"on_each_member's_sign": {"agree": 2, "disagree": 0}, "on_each_pair's_order": {"agree": 1, "disagree": 0}, "mean_difference": 0.155, "mean_absolute_difference_as_percent_of_the_mean_size": 11.2, "mean_absolute_difference_in_changes_between_members_as_percent_of_their_mean_size": 16.7}}}, {"quantity": "the largest rise on the whole way from the reactants to the products, any desorption included, in eV", "methods_and_checks": ["Plane-wave PAW DFT on slabs in VASP 6.6.1, with no zero-point terms. A learned potential proposed the structures, r²SCAN+rVV10 converged them, and any other method is a single point on those. Where 17 saddles from the same search were set against experiments, mostly for small molecules on silicon and metals, r²SCAN+rVV10's energy from the gas was off by 0.38 eV on average (70% of their mean size), and too low in 16. Against seven measured activation energies of eliminations from silanes, halodisilanes and germanes in the gas, r²SCAN+rVV10 with zero-point terms was off by 0.18 eV on average (8%), and missed our mark on the changes between like reactions (0.28 eV off, or about 100% of their mean size). On those molecules ωB97M-V (7%) and CCSD(T) (5%) met our marks. The highest step of one atom's removal didn't predict the measured activation energies of eight whole etches of Si and SiO₂, and missed our mark. Three of those, all by halogens or their atoms, had a stage for which no path to a stable product was found, and the other five were off by 0.8 eV on average (about 80%). These checks, and any counts of repeated searches, are from calculations in our DFT code, another code. The quickest 26 of 28 steps that were searched afresh in both codes had the same sort of outcome, though in one a search found only a part of the path. Their r²SCAN+rVV10 barriers and other energies differed by a mean 0.018 eV (under 2%), and by at most 0.05 eV but for two reaction energies (0.13 and 0.28 eV), whose searches probably found different products. The other 2 weren't compared. RPBE has no dispersion term, so can put a state that dispersion binds, as it does a large adsorbed molecule, far too high. The methods' agreement is therefore also counted without it. A value “on a cluster” is a hybrid's on the slab, corrected to the named method on a cluster that is cut from it, and so isn't independent of that hybrid's."], "members": [{"member": "0, (*Ge)₂(*GeH)Ge(OH), bond to *Ge (a back bond)", "note": "Its own record lists a doubt.", "r²SCAN+rVV10": 1.77, "HSE06-D3(BJ)": 1.97, "rev-vdW-DF2": 1.72, "RPBE": 1.98, "ωB97M-V on a cluster": 1.99}, {"member": "0, (*Ge)₂(*GeH)Ge(OH), bond to *GeH (a dimer bond)", "note": "Only a part of the step has a saddle."}, {"member": "1, (*Ge)₂Ge(OH)₂, bond to *Ge (a back bond)", "note": "Only a later part of the step has a saddle."}, {"member": "2, (*Ge)Ge(OH)₃, bond to *Ge (a back bond)", "note": "Earlier steps left its group in a pit, and the value includes the relief of any strain there. It includes the relay's own desorption.", "r²SCAN+rVV10": 1.36, "HSE06-D3(BJ)": 1.41, "rev-vdW-DF2": 1.41, "RPBE": 1.11, "ωB97M-V on a cluster": 1.21}], "agreement": {"margin": 0.03, "all methods but RPBE and ωB97M-V on a cluster": {"on_each_member's_sign": {"agree": 2, "disagree": 0}, "on_each_pair's_order": {"agree": 1, "disagree": 0}}, "all methods": {"on_each_member's_sign": {"agree": 2, "disagree": 0}, "on_each_pair's_order": {"agree": 1, "disagree": 0}}, "HSE06-D3(BJ) against r²SCAN+rVV10": {"on_each_member's_sign": {"agree": 2, "disagree": 0}, "on_each_pair's_order": {"agree": 1, "disagree": 0}, "mean_difference": 0.125, "mean_absolute_difference_as_percent_of_the_mean_size": 8.0, "mean_absolute_difference_in_changes_between_members_as_percent_of_their_mean_size": 36.6}, "rev-vdW-DF2 against r²SCAN+rVV10": {"on_each_member's_sign": {"agree": 2, "disagree": 0}, "on_each_pair's_order": {"agree": 1, "disagree": 0}, "mean_difference": 0.0, "mean_absolute_difference_as_percent_of_the_mean_size": 3.2, "mean_absolute_difference_in_changes_between_members_as_percent_of_their_mean_size": 24.4}, "RPBE against r²SCAN+rVV10": {"on_each_member's_sign": {"agree": 2, "disagree": 0}, "on_each_pair's_order": {"agree": 1, "disagree": 0}, "mean_difference": -0.02, "mean_absolute_difference_as_percent_of_the_mean_size": 14.7, "mean_absolute_difference_in_changes_between_members_as_percent_of_their_mean_size": 112.2}, "ωB97M-V on a cluster against r²SCAN+rVV10": {"on_each_member's_sign": {"agree": 2, "disagree": 0}, "on_each_pair's_order": {"agree": 1, "disagree": 0}, "mean_difference": 0.035, "mean_absolute_difference_as_percent_of_the_mean_size": 11.8, "mean_absolute_difference_in_changes_between_members_as_percent_of_their_mean_size": 90.2}}}, {"quantity": "the saddle's energy from the gas, in eV", "methods_and_checks": ["Plane-wave PAW DFT on slabs in VASP 6.6.1, with no zero-point terms. A learned potential proposed the structures, r²SCAN+rVV10 converged them, and any other method is a single point on those. Where 17 saddles from the same search were set against experiments, mostly for small molecules on silicon and metals, r²SCAN+rVV10's energy from the gas was off by 0.38 eV on average (70% of their mean size), and too low in 16. Against seven measured activation energies of eliminations from silanes, halodisilanes and germanes in the gas, r²SCAN+rVV10 with zero-point terms was off by 0.18 eV on average (8%), and missed our mark on the changes between like reactions (0.28 eV off, or about 100% of their mean size). On those molecules ωB97M-V (7%) and CCSD(T) (5%) met our marks. The highest step of one atom's removal didn't predict the measured activation energies of eight whole etches of Si and SiO₂, and missed our mark. Three of those, all by halogens or their atoms, had a stage for which no path to a stable product was found, and the other five were off by 0.8 eV on average (about 80%). These checks, and any counts of repeated searches, are from calculations in our DFT code, another code. The quickest 26 of 28 steps that were searched afresh in both codes had the same sort of outcome, though in one a search found only a part of the path. Their r²SCAN+rVV10 barriers and other energies differed by a mean 0.018 eV (under 2%), and by at most 0.05 eV but for two reaction energies (0.13 and 0.28 eV), whose searches probably found different products. The other 2 weren't compared. RPBE has no dispersion term, so can put a state that dispersion binds, as it does a large adsorbed molecule, far too high. The methods' agreement is therefore also counted without it. A value “on a cluster” is a hybrid's on the slab, corrected to the named method on a cluster that is cut from it, and so isn't independent of that hybrid's."], "members": [{"member": "0, (*Ge)₂(*GeH)Ge(OH), bond to *Ge (a back bond)", "note": "Its own record lists a doubt.", "r²SCAN+rVV10": 0.68, "HSE06-D3(BJ)": 0.94, "rev-vdW-DF2": 0.7, "RPBE": 1.7, "ωB97M-V on a cluster": 1.02}, {"member": "0, (*Ge)₂(*GeH)Ge(OH), bond to *GeH (a dimer bond)", "note": "Only a part of the step has a saddle."}, {"member": "1, (*Ge)₂Ge(OH)₂, bond to *Ge (a back bond)", "note": "Only a later part of the step has a saddle."}, {"member": "2, (*Ge)Ge(OH)₃, bond to *Ge (a back bond)", "note": "Earlier steps left its group in a pit, and the value includes the relief of any strain there.", "r²SCAN+rVV10": -0.09, "HSE06-D3(BJ)": 0.03, "rev-vdW-DF2": -0.02, "RPBE": 0.65, "ωB97M-V on a cluster": 0.13}], "agreement": {"margin": 0.03, "all methods but RPBE and ωB97M-V on a cluster": {"on_each_member's_sign": {"agree": 1, "disagree": 0, "too_close_to_tell": 1}, "on_each_pair's_order": {"agree": 1, "disagree": 0}}, "all methods": {"on_each_member's_sign": {"agree": 1, "disagree": 1}, "on_each_pair's_order": {"agree": 1, "disagree": 0}}, "HSE06-D3(BJ) against r²SCAN+rVV10": {"on_each_member's_sign": {"agree": 1, "disagree": 0, "too_close_to_tell": 1}, "on_each_pair's_order": {"agree": 1, "disagree": 0}, "mean_difference": 0.19, "mean_absolute_difference_as_percent_of_the_mean_size": 49.4, "mean_absolute_difference_in_changes_between_members_as_percent_of_their_mean_size": 18.2}, "rev-vdW-DF2 against r²SCAN+rVV10": {"on_each_member's_sign": {"agree": 1, "disagree": 0, "too_close_to_tell": 1}, "on_each_pair's_order": {"agree": 1, "disagree": 0}, "mean_difference": 0.045, "mean_absolute_difference_as_percent_of_the_mean_size": 11.7, "mean_absolute_difference_in_changes_between_members_as_percent_of_their_mean_size": 6.5}, "RPBE against r²SCAN+rVV10": {"on_each_member's_sign": {"agree": 1, "disagree": 1}, "on_each_pair's_order": {"agree": 1, "disagree": 0}, "mean_difference": 0.88, "mean_absolute_difference_as_percent_of_the_mean_size": 228.6, "mean_absolute_difference_in_changes_between_members_as_percent_of_their_mean_size": 36.4}, "ωB97M-V on a cluster against r²SCAN+rVV10": {"on_each_member's_sign": {"agree": 1, "disagree": 1}, "on_each_pair's_order": {"agree": 1, "disagree": 0}, "mean_difference": 0.28, "mean_absolute_difference_as_percent_of_the_mean_size": 72.7, "mean_absolute_difference_in_changes_between_members_as_percent_of_their_mean_size": 15.6}}}, {"quantity": "the adsorption energy, in eV", "methods_and_checks": ["Plane-wave PAW DFT on slabs in VASP 6.6.1, with no zero-point terms. A learned potential proposed the structures, r²SCAN+rVV10 converged them, and any other method is a single point on those. Where 17 saddles from the same search were set against experiments, mostly for small molecules on silicon and metals, r²SCAN+rVV10's energy from the gas was off by 0.38 eV on average (70% of their mean size), and too low in 16. Against seven measured activation energies of eliminations from silanes, halodisilanes and germanes in the gas, r²SCAN+rVV10 with zero-point terms was off by 0.18 eV on average (8%), and missed our mark on the changes between like reactions (0.28 eV off, or about 100% of their mean size). On those molecules ωB97M-V (7%) and CCSD(T) (5%) met our marks. The highest step of one atom's removal didn't predict the measured activation energies of eight whole etches of Si and SiO₂, and missed our mark. Three of those, all by halogens or their atoms, had a stage for which no path to a stable product was found, and the other five were off by 0.8 eV on average (about 80%). These checks, and any counts of repeated searches, are from calculations in our DFT code, another code. The quickest 26 of 28 steps that were searched afresh in both codes had the same sort of outcome, though in one a search found only a part of the path. Their r²SCAN+rVV10 barriers and other energies differed by a mean 0.018 eV (under 2%), and by at most 0.05 eV but for two reaction energies (0.13 and 0.28 eV), whose searches probably found different products. The other 2 weren't compared. RPBE has no dispersion term, so can put a state that dispersion binds, as it does a large adsorbed molecule, far too high. The methods' agreement is therefore also counted without it. A value “on a cluster” is a hybrid's on the slab, corrected to the named method on a cluster that is cut from it, and so isn't independent of that hybrid's."], "members": [{"member": "0, (*Ge)₂(*GeH)Ge(OH), bond to *Ge (a back bond)", "note": "Its own record lists a doubt.", "r²SCAN+rVV10": -1.09, "HSE06-D3(BJ)": -1.04, "rev-vdW-DF2": -1.02, "RPBE": -0.27, "ωB97M-V on a cluster": -0.98}, {"member": "0, (*Ge)₂(*GeH)Ge(OH), bond to *GeH (a dimer bond)", "note": "Its own record lists a doubt.", "r²SCAN+rVV10": -1.02, "HSE06-D3(BJ)": -0.96, "rev-vdW-DF2": -0.96, "RPBE": -0.27, "ωB97M-V on a cluster": -0.91}, {"member": "1, (*Ge)₂Ge(OH)₂, bond to *Ge (a back bond)", "note": "Its own record lists a doubt. Its path starts with one bond already parted, for which no saddle was located.", "r²SCAN+rVV10": -1.04, "HSE06-D3(BJ)": -1.01, "rev-vdW-DF2": -0.98, "RPBE": -0.4, "ωB97M-V on a cluster": -0.95}, {"member": "2, (*Ge)Ge(OH)₃, bond to *Ge (a back bond)", "note": "Earlier steps left its group in a pit, and the value includes the relief of any strain there.", "r²SCAN+rVV10": -1.08, "HSE06-D3(BJ)": -1.02, "rev-vdW-DF2": -1.04, "RPBE": -0.47, "ωB97M-V on a cluster": -0.95}], "agreement": {"margin": 0.03, "all methods but RPBE and ωB97M-V on a cluster": {"on_each_member's_sign": {"agree": 4, "disagree": 0}, "on_each_pair's_order": {"agree": 2, "disagree": 0, "too_close_to_tell": 4}}, "all methods": {"on_each_member's_sign": {"agree": 4, "disagree": 0}, "on_each_pair's_order": {"agree": 1, "disagree": 1, "too_close_to_tell": 4}}, "HSE06-D3(BJ) against r²SCAN+rVV10": {"on_each_member's_sign": {"agree": 4, "disagree": 0}, "on_each_pair's_order": {"agree": 2, "disagree": 0, "too_close_to_tell": 4}, "mean_difference": 0.05, "mean_absolute_difference_as_percent_of_the_mean_size": 4.7, "mean_absolute_difference_in_changes_between_members_as_percent_of_their_mean_size": 40.0}, "rev-vdW-DF2 against r²SCAN+rVV10": {"on_each_member's_sign": {"agree": 4, "disagree": 0}, "on_each_pair's_order": {"agree": 4, "disagree": 0, "too_close_to_tell": 2}, "mean_difference": 0.0575, "mean_absolute_difference_as_percent_of_the_mean_size": 5.4, "mean_absolute_difference_in_changes_between_members_as_percent_of_their_mean_size": 36.0}, "RPBE against r²SCAN+rVV10": {"on_each_member's_sign": {"agree": 4, "disagree": 0}, "on_each_pair's_order": {"agree": 2, "disagree": 1, "too_close_to_tell": 3}, "mean_difference": 0.705, "mean_absolute_difference_as_percent_of_the_mean_size": 66.7, "mean_absolute_difference_in_changes_between_members_as_percent_of_their_mean_size": 296.0}, "ωB97M-V on a cluster against r²SCAN+rVV10": {"on_each_member's_sign": {"agree": 4, "disagree": 0}, "on_each_pair's_order": {"agree": 2, "disagree": 0, "too_close_to_tell": 4}, "mean_difference": 0.11, "mean_absolute_difference_as_percent_of_the_mean_size": 10.4, "mean_absolute_difference_in_changes_between_members_as_percent_of_their_mean_size": 48.0}}}, {"quantity": "the reaction energy, in eV", "methods_and_checks": ["Plane-wave PAW DFT on slabs in VASP 6.6.1, with no zero-point terms. A learned potential proposed the structures, r²SCAN+rVV10 converged them, and any other method is a single point on those. Where 17 saddles from the same search were set against experiments, mostly for small molecules on silicon and metals, r²SCAN+rVV10's energy from the gas was off by 0.38 eV on average (70% of their mean size), and too low in 16. Against seven measured activation energies of eliminations from silanes, halodisilanes and germanes in the gas, r²SCAN+rVV10 with zero-point terms was off by 0.18 eV on average (8%), and missed our mark on the changes between like reactions (0.28 eV off, or about 100% of their mean size). On those molecules ωB97M-V (7%) and CCSD(T) (5%) met our marks. The highest step of one atom's removal didn't predict the measured activation energies of eight whole etches of Si and SiO₂, and missed our mark. Three of those, all by halogens or their atoms, had a stage for which no path to a stable product was found, and the other five were off by 0.8 eV on average (about 80%). These checks, and any counts of repeated searches, are from calculations in our DFT code, another code. The quickest 26 of 28 steps that were searched afresh in both codes had the same sort of outcome, though in one a search found only a part of the path. Their r²SCAN+rVV10 barriers and other energies differed by a mean 0.018 eV (under 2%), and by at most 0.05 eV but for two reaction energies (0.13 and 0.28 eV), whose searches probably found different products. The other 2 weren't compared. RPBE has no dispersion term, so can put a state that dispersion binds, as it does a large adsorbed molecule, far too high. The methods' agreement is therefore also counted without it. A value “on a cluster” is a hybrid's on the slab, corrected to the named method on a cluster that is cut from it, and so isn't independent of that hybrid's."], "members": [{"member": "0, (*Ge)₂(*GeH)Ge(OH), bond to *Ge (a back bond)", "note": "Its own record lists a doubt.", "r²SCAN+rVV10": 0.36, "HSE06-D3(BJ)": 0.54, "rev-vdW-DF2": 0.43, "RPBE": 0.85, "ωB97M-V on a cluster": 0.45}, {"member": "0, (*Ge)₂(*GeH)Ge(OH), bond to *GeH (a dimer bond)", "note": "Its own record lists a doubt.", "r²SCAN+rVV10": -0.27, "HSE06-D3(BJ)": -0.15, "rev-vdW-DF2": -0.16, "RPBE": 0.33, "ωB97M-V on a cluster": -0.29}, {"member": "1, (*Ge)₂Ge(OH)₂, bond to *Ge (a back bond)", "note": "Its own record lists a doubt.", "r²SCAN+rVV10": 0.22, "HSE06-D3(BJ)": 0.37, "rev-vdW-DF2": 0.35, "RPBE": 0.72, "ωB97M-V on a cluster": 0.22}, {"member": "2, (*Ge)Ge(OH)₃, bond to *Ge (a back bond)", "note": "Earlier steps left its group in a pit, and the value includes the relief of any strain there.", "r²SCAN+rVV10": 0.28, "HSE06-D3(BJ)": 0.39, "rev-vdW-DF2": 0.36, "RPBE": -0.37, "ωB97M-V on a cluster": 0.26}], "agreement": {"margin": 0.03, "all methods but RPBE and ωB97M-V on a cluster": {"on_each_member's_sign": {"agree": 4, "disagree": 0}, "on_each_pair's_order": {"agree": 5, "disagree": 0, "too_close_to_tell": 1}}, "all methods": {"on_each_member's_sign": {"agree": 2, "disagree": 2}, "on_each_pair's_order": {"agree": 4, "disagree": 2}}, "HSE06-D3(BJ) against r²SCAN+rVV10": {"on_each_member's_sign": {"agree": 4, "disagree": 0}, "on_each_pair's_order": {"agree": 5, "disagree": 0, "too_close_to_tell": 1}, "mean_difference": 0.14, "mean_absolute_difference_as_percent_of_the_mean_size": 49.6, "mean_absolute_difference_in_changes_between_members_as_percent_of_their_mean_size": 12.3}, "rev-vdW-DF2 against r²SCAN+rVV10": {"on_each_member's_sign": {"agree": 4, "disagree": 0}, "on_each_pair's_order": {"agree": 5, "disagree": 0, "too_close_to_tell": 1}, "mean_difference": 0.0975, "mean_absolute_difference_as_percent_of_the_mean_size": 34.5, "mean_absolute_difference_in_changes_between_members_as_percent_of_their_mean_size": 10.8}, "RPBE against r²SCAN+rVV10": {"on_each_member's_sign": {"agree": 2, "disagree": 2}, "on_each_pair's_order": {"agree": 4, "disagree": 2}, "mean_difference": 0.235, "mean_absolute_difference_as_percent_of_the_mean_size": 198.2, "mean_absolute_difference_in_changes_between_members_as_percent_of_their_mean_size": 192.8}, "ωB97M-V on a cluster against r²SCAN+rVV10": {"on_each_member's_sign": {"agree": 4, "disagree": 0}, "on_each_pair's_order": {"agree": 6, "disagree": 0}, "mean_difference": 0.0125, "mean_absolute_difference_as_percent_of_the_mean_size": 11.5, "mean_absolute_difference_in_changes_between_members_as_percent_of_their_mean_size": 17.9}}}]}